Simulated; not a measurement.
{"defect": "B in place of Si", "place": "1.5 Å into the amorphous SiO₂ from interface 2, Si(001) under SiO₂", "stack": "SiO₂ on Si(001) (model 3)", "series": ["an impurity on one Si site of amorphous SiO₂ (at atom Si120) in a stack of SiO₂ on Si(001) (model 3), by its element"], "model": "The clean cell has 208 atoms and is 10.9 × 10.9 Å in the plane. It repeats 18 Å of Si and 12 Å of amorphous SiO₂, with no vacuum. In the plane the Si has r²SCAN's lattice constant (a = 5.444 Å). The film is one small, fully bonded network of about 2.2 g/cm³, which stands in for the glass. The channel's atoms with one, two and three bonds to O number 2, 5 and 2 at interface 1, and 2, 5 and 0 at interface 2. The cell is one of 48 networks that were annealed by switching bonds under a model of springs, with six H atoms on chosen sorts of site. The learned potential PET-MAD relaxed the lowest, and r²SCAN chose among eight for a low energy, a clean gap, a small field in the channel and a usual density. The cell was aged until 47 anneals and pushes with PET-MAD proposed nothing that r²SCAN put 0.01 eV lower. r²SCAN then relaxed its atoms and its period. A real interface has many local structures, and this is only one. The disorder of so small a cell leaves a built-in field of about 0.5 V/nm in the film, in HSE06, which shifts its levels with depth.", "method": "Plane-wave PAW DFT in our DFT code, with waves that fade out about a cutoff of 510 eV and end at 561, the one k-point (¼, ¼, ¼) and 0.01 eV of Gaussian smearing. The meta-GGA r²SCAN and the screened hybrid HSE06 each relaxed all the atoms, at a fixed lattice. The learned potential PET-MAD, which knows no charge, relaxed 48 starts near this site and proposed 16 forms. Rough neutral single points, and then the relaxed states' orbitals, suggested which charges could be stable with the Fermi level between about -1.6 and 2.7 eV on HSE06's scale below. No charge past ±4 was tried, nor past ±2 in a cell that differs from the clean one only by an O atom or an added H. r²SCAN relaxed the likeliest forms, and some that were built by rule, with the charge 0 or −1. In each charge that it held, it also relaxed any new form among the lowest two that another learned potential found from those forms and 32 or more distortions. That search had two rounds, whose starts and forms are counted together, repeats included. The second had more and other distortions, and handed up to twice as many forms to r²SCAN. HSE06 relaxed the lowest of them and further starts, with the charge 0 or −1. Each charge's lowest state was then solved again, in every functional, with a free spin and a search for lower electronic states. A charge counts only if it stays at the defect. Its periodic images are removed by this study's own solution of Komsa and Pasquarello's model, with a Gaussian charge and a fitted dipole between layers of calculated permittivity, lined up at the far atoms. As a check, HSE06 relaxed each state again in a cell of twice the area, without that search. A layer's band edges are calculated apart, in the same functional on a k-mesh, and lined up by the potential at its inner atoms. They are the bulk material's, and lack a thin layer's confinement, though a monolayer's are those of the lone sheet. A crystal's have r²SCAN's shift from spin–orbit coupling, which nothing else has, and a glass's lie in the tails of its bands. No energy has vibrations or temperature.", "known_errors": "Against 10 measured levels of dangling bonds at Si and SiC under SiO₂, HSE06 was 0.58 eV off on average (28% of the gap). That failed our check, as it did no better between like cases than predicting no change. On Si its +1/0 levels were on average 0.31 eV too low (28%), and its 0/−1 levels 0.13 eV too high (12%). On SiC those of a C adatom over a second-layer C, which may not be the measured centre, were 2.01 eV too high (62%). Against 46 measured levels of main-group defects in bulk crystals, placed in the middle of such stacks' channels, HSE06 gave a value for 43, and was 0.13 eV off on average (7% of the gap). That missed our marks, but beat predicting no change between like cases. Against 24 measured levels of transition metals placed likewise, HSE06 was 0.18 eV off on average (13% of the gap). That passed our check. Against 9 measured levels in insulators, which are less surely assigned, HSE06 gave a value for 7, and was 0.54 eV off on average (8% of the insulator's calculated gap), mostly too low. That missed our marks, but beat predicting no change between like cases. Against 36 measured valence offsets at insulators, HSE06 was 0.73 eV off on average (36% of their size), mostly too low. That missed our marks, but beat predicting no change between like cases. HSE06's isotropic hyperfine couplings were a median of 22% from 9 measured ones. That missed our marks, but beat predicting no change between like cases. This stack's HSE06 barrier for holes from Si into amorphous SiO₂, as a mean over its interfaces, is 0.69 eV (15%) under the median of 4 laboratories' measurements. This stack's HSE06 barrier for electrons from the valence edge of Si into amorphous SiO₂, as a mean over its interfaces, is 0.55 eV (13%) under the median of 2 laboratories' measurements. A 4×4 k-mesh moved r²SCAN's formation energies of seven defects by up to 0.03 eV (about 1%) in a stack on Si that is 12 Å wide, and a Si vacancy's by 0.18 eV (about 5%) in one of 11 Å. The search for forms had one round unless the method says two, and it can miss a lower one, above all in a glass. After one round, a harder search put some charge over 0.1 eV lower in r²SCAN in 18 of 70 random defects, by 0.55 eV on average (19% of those formation energies) and up to 1.3. After two, a third round did so in 8 of 50 others, by 0.47 eV on average (23% of those formation energies) and up to 1.0. A state with fewer than two unpaired electrons had our DFT code's light search for lower electronic states, and its standard one lowered none of 180 such states. In 139 defects, VASP's r²SCAN levels on the same structures differed by 0.02 eV on average (0.8% of the first layer's HSE06 gap).", "notes": ["None of the other charges that were tried gave HSE06 a deep level in that range. This cell can't show a shallow level.", "The defect may have further levels in its own layer's wider gap, since a charge whose orbital lies in the bands of Si can't be kept on it here."], "conventions": "Edges, levels and orbitals count from each functional's own valence edge of Si, where that layer comes nearest to the defect. A formation energy has the Fermi level there, and exchanges atoms with α-rhombohedral B and Si. A solid element has its r²SCAN structure, a dense k-mesh, and no spin unless it's Cr, Mn, Fe, Co or Ni. Atoms keep their numbers in the clean stack. The near atoms' places count from the defect's centre, with z across the layers. Each is at its periodic image nearest that, so a bond may cross the cell's edge. An IAO charge is an atom's charge in our DFT code's intrinsic atomic orbitals.", "the_site_in_the_clean_stack_in_HSE06": {"atoms": [{"atom": "Si120", "bonds_angstrom": ["O 1.610", "O 1.619", "O 1.620", "O 1.626"], "bond_angles_degrees": [105.9, 108.1, 110.3, 110.3, 111.0, 111.3], "iao_charge": 1.83}]}, "band_edges_eV": {"HSE06": {"Si": {"valence": 0.0, "conduction": 1.13}, "amorphous SiO₂": {"valence": -4.05, "conduction": 3.42}}, "HISS": {"Si": {"valence": 0.0, "conduction": 1.41}, "amorphous SiO₂": {"valence": -4.55, "conduction": 3.99}}, "TASK": {"Si": {"valence": 0.0, "conduction": 1.0}, "amorphous SiO₂": {"valence": -3.82, "conduction": 4.68}}, "r²SCAN": {"Si": {"valence": 0.0, "conduction": 0.76}, "amorphous SiO₂": {"valence": -3.46, "conduction": 2.91}}, "G₀W₀ from HSE06, in the bulk crystal, on HSE06's scale, with no like correction to the defect's levels": {"known_error": "G₀W₀'s edges aren't shown to be better than the hybrids'. It has no vertex terms or vibrations, its gap of Si is 1.41 eV, or 26% over the 1.12 measured at room temperature, and a start from r²SCAN made seven crystals' gaps 6 to 15% narrower.", "Si": {"valence": -0.55, "conduction": 0.86}}}, "lowest held charges as the Fermi level rises through the gap of Si": {"HSE06": ["−1"], "HISS": ["−1"], "TASK": ["−1"], "r²SCAN": ["−1"]}, "charge_states": [{"charge": "−1", "formation_energy_eV": {"HSE06": 2.86, "HISS": 3.34, "r²SCAN": 2.62}, "in_HSE06": {"net_spin_moment_mu_B": 0, "atoms": [{"atom": "B209", "bonds_angstrom": {"O155": 1.473, "O202": 1.474, "O170": 1.477, "O161": 1.491}, "bond_angles_degrees": [107.8, 108.0, 109.2, 109.5, 111.0, 111.4], "iao_charge": 0.66}], "new_bonds_angstrom": {"O155–B209": 1.47, "O161–B209": 1.49, "O170–B209": 1.48, "O202–B209": 1.47}, "largest_move_of_a_host_atom_angstrom": {"within 5 Å": 0.2, "beyond": 0.12}, "included_correction_for_periodic_images_eV": 0.11, "near_atoms_angstrom": {"B209": [0.0, 0.0, 0.0], "O155": [0.96, 0.6, 0.94], "O202": [-0.7, 1.09, -0.69], "O170": [0.73, -0.86, -0.95], "O161": [-0.99, -0.85, 0.72], "Si133": [-1.47, 2.46, -0.48], "Si140": [0.71, -1.47, -2.42], "Si4": [-1.62, -1.57, 2.0], "Si5": [1.57, 1.44, 2.15], "O187": [-1.74, 2.88, 1.07], "O143": [-0.7, -2.28, -2.7], "O163": [1.01, -0.26, -3.49], "O178": [-2.92, 2.35, -1.21], "O181": [-0.72, 3.81, -1.08], "O185": [3.8, -1.38, 0.65], "O184": [2.66, 2.62, 1.7], "H113": [-3.23, -0.54, -2.62]}}, "change of HSE06's formation energy in a cell of twice the area, eV": 0.0, "higher_forms_without_the_electronic_search": {"r²SCAN": [{"eV_higher": 1.01, "net_spin_moment_mu_B": 0, "new_bonds_angstrom": {"Si15–O161": 1.63, "O155–B209": 1.36, "O170–B209": 1.38, "O202–B209": 1.38}, "broken_bonds_angstrom": {"Si4–Si15": 3.17}}, {"eV_higher": 1.06, "net_spin_moment_mu_B": 0, "new_bonds_angstrom": {"Si10–O161": 1.63, "O155–B209": 1.36, "O170–B209": 1.38, "O202–B209": 1.38}, "broken_bonds_angstrom": {"Si4–Si10": 3.16}}]}}], "to_add_to_HSE06's_formation_energies_eV": {"with Si from amorphous SiO₂ that is in equilibrium with the element O": -8.58}, "charges_tried_and_not_held": {"HSE06": {"0": "a hole lay in the stack's own filled states, wholly or in part"}, "r²SCAN": {"0": "a hole lay in the stack's own filled states, wholly or in part"}}, "agreement_of_the_functionals": {"formation_energies_of_one_sign": "1 of 1"}, "run_times": ["r²SCAN relaxation in our DFT code (208 atoms): 37 s on 16 vCPUs (AMD EPYC).", "search of the defect's forms with the learned potential PET-MAD, 2 runs (208 atoms): 182 to 290 s each on 16 vCPUs (Intel Xeon).", "r²SCAN single point with a search for lower states in our DFT code (208 atoms): 67 s on 16 vCPUs (AMD EPYC).", "r²SCAN rough single points on the proposed forms in our DFT code, 2 runs (208 atoms): 82 to 153 s each on 16 vCPUs (Intel Xeon).", "r²SCAN relaxation in our DFT code, 9 runs (208 atoms): 10 to 14 s each on one H100.", "relaxations with a learned potential, and not DFT, 2 runs (208 atoms): 7 to 8 s each on one shared H100.", "r²SCAN single point with a search for lower states in our DFT code (208 atoms): 10 s on one H100.", "HSE06 relaxation in our DFT code, 2 runs (208 to 416 atoms): 17 to 32 s each on one H200.", "HSE06 single point with a search for lower states in our DFT code (208 atoms): 27 s on one H200.", "HSE06 relaxation in our DFT code, 3 runs (208 to 416 atoms): 14 to 28 s each on one H100.", "HSE06 single point with a search for lower states in our DFT code (208 atoms): 27 s on one H100.", "HISS single point with a search for lower states in our DFT code (208 atoms): 41 s on one H100.", "HISS single point with a search for lower states in our DFT code (208 atoms): 50 s on one H200.", "TASK single point with a search for lower states in our DFT code (208 atoms): 10 s on one H100.", "TASK single point with a search for lower states in our DFT code (208 atoms): 72 s on 16 vCPUs (AMD EPYC)."]}